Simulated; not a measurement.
{"formula": "EuPd2Cu3", "space_group": "P6/mmm", "property": "Bader charges", "method": {"name": "r²SCAN, with Bader's analysis of the density", "program": "our DFT code", "known_error": "In our tests on over 100 crystals, our DFT code's and VASP's mean charges of an element differed by 0.01 e in the median, and by about 0.3 e at most, in perchlorates, where our DFT code's match a calculation with all the electrons."}, "notes": ["A Bader charge is not an oxidation state: in a salt it's usually smaller, and in an alloy it also counts how the atoms share the space.", "Our own script averages the atoms' charges, and gives any maximum of the density on a bond between two like atoms of a non-metal or metalloid to those atoms.", "Electrons between the atoms, as in an electride, count as an atom's unless the density has a maximum there.", "The remaining notes are on the crystal's structure and ground state.", "r²SCAN puts Eu's filled 4f levels too high, which narrows the gap of a compound of divalent Eu or closes it, and its volume can be 5% too small. It also binds trivalent Eu too weakly, by about 0.6 eV for each Eu atom beyond its usual error, in our test against measurement.", "r²SCAN can choose the wrong magnetic order in a metal."], "caution": "The crystal's structure or ground state is in some doubt; see the notes after the results.", "values": {"mean_charges_e": {"Eu": 1.4, "Pd": -0.58, "Cu": -0.08}, "mean_basin_volumes_Å3": {"Eu": 18.6, "Pd": 17.9, "Cu": 14.6}}, "structure": {"cell": {"a": 5.172, "c": 4.236}, "sites": [["Eu", "1a", 0, 0, 0], ["Pd", "2c", "1/3", "2/3", 0], ["Cu", "3g", 0.5, 0, 0.5]], "relaxed_in": "r²SCAN", "starting_structure": "a calculated one from the Materials Project"}, "ground_state": {"method": "r²SCAN", "program": "our DFT code", "energy_above_hull_meV_per_atom": 28, "magnetic_order": "ferromagnetic", "kind_of_order_is_decided_in_this_method": false}, "notes_on_the_results": {"notes": ["The remaining notes are on the crystal's structure and ground state.", "The crystal lies 28 meV per atom above another structure of this formula, one built by analogy with a form of LaCu₃Al₂, in space group Cmmm.", "The magnetic order is undecided, since the lowest states are too close to rank with confidence."]}, "run_times": {"this_property": ["Our DFT code, r²SCAN single point with Bader charges (6 atoms, 1,200 k-points, spin-polarised): 77 s on 4 vCPUs (Intel Xeon)."]}}